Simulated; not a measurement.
{"series": "Bi on Al's site in Al2O3, at each charge, as a scatterer of heat", "what_changes": "the charge", "about": "These values are gathered from the members' own records, and the series may have further members that aren't given here. A pair of members is compared in the methods that have both. The methods disagree on it if two put it in opposite orders, each by more than any stated margin, and it's otherwise too close to tell if one is within that margin. Signs are counted likewise. A percentage is null where the mean size is within the margin. Agreement between methods doesn't show that they're right.", "quantities": [{"quantity": "the thermal resistivity that 1e20 defects per cm³ add at 300 K, in m K/kW", "methods_and_checks": ["Each value is from VASP's force constants in that method, our T-matrix for one defect, and phono3py's Boltzmann equation, with our own sum over the three lowest branches. HSE06 and PBEsol take part of their force constants from r²SCAN, so the three aren't independent. Scattering by free carriers is left out, and for dopants that give them the measured added resistivity is typically four times r²SCAN's. For other impurities r²SCAN's is typically off by a factor of 1.6, either way. Both missed our pass mark of 1.5. Defects nearly always lower the conductivity, so the tally of signs says little here."], "members": [{"member": "a charge of +2", "r²SCAN": 14.7, "HSE06": 15.0, "PBEsol": 15.2}, {"member": "a charge of 0", "r²SCAN": 14.8, "HSE06": 15.1, "PBEsol": 15.2}], "agreement": {"all methods": {"on_each_member's_sign": {"agree": 2, "disagree": 0}, "on_each_pair's_order": {"agree": 0, "disagree": 0, "too_close_to_tell": 1}}, "HSE06 against r²SCAN": {"on_each_member's_sign": {"agree": 2, "disagree": 0}, "on_each_pair's_order": {"agree": 1, "disagree": 0}, "mean_difference": 0.3, "mean_absolute_difference_as_percent_of_the_mean_size": 2.0, "mean_absolute_difference_in_changes_between_members_as_percent_of_their_mean_size": 0.0}, "PBEsol against r²SCAN": {"on_each_member's_sign": {"agree": 2, "disagree": 0}, "on_each_pair's_order": {"agree": 0, "disagree": 0, "too_close_to_tell": 1}, "mean_difference": 0.45, "mean_absolute_difference_as_percent_of_the_mean_size": 3.1, "mean_absolute_difference_in_changes_between_members_as_percent_of_their_mean_size": 100.0}}}, {"quantity": "the fall in the conductivity, as a mean over directions, at 300 K with 1e20 defects per cm³, in per cent", "methods_and_checks": ["Each value is from VASP's force constants in that method, our T-matrix for one defect, and phono3py's Boltzmann equation, with our own sum over the three lowest branches. HSE06 and PBEsol take part of their force constants from r²SCAN, so the three aren't independent. Scattering by free carriers is left out, and for dopants that give them the measured added resistivity is typically four times r²SCAN's. For other impurities r²SCAN's is typically off by a factor of 1.6, either way. Both missed our pass mark of 1.5. Defects nearly always lower the conductivity, so the tally of signs says little here."], "members": [{"member": "a charge of +2", "r²SCAN": 36.4, "HSE06": 35.5, "PBEsol": 35.4}, {"member": "a charge of 0", "r²SCAN": 36.5, "HSE06": 35.7, "PBEsol": 35.4}], "agreement": {"margin": 1.0, "all methods": {"on_each_member's_sign": {"agree": 2, "disagree": 0}, "on_each_pair's_order": {"agree": 0, "disagree": 0, "too_close_to_tell": 1}}, "HSE06 against r²SCAN": {"on_each_member's_sign": {"agree": 2, "disagree": 0}, "on_each_pair's_order": {"agree": 0, "disagree": 0, "too_close_to_tell": 1}, "mean_difference": -0.85, "mean_absolute_difference_as_percent_of_the_mean_size": 2.3, "mean_absolute_difference_in_changes_between_members_as_percent_of_their_mean_size": null}, "PBEsol against r²SCAN": {"on_each_member's_sign": {"agree": 2, "disagree": 0}, "on_each_pair's_order": {"agree": 0, "disagree": 0, "too_close_to_tell": 1}, "mean_difference": -1.05, "mean_absolute_difference_as_percent_of_the_mean_size": 2.9, "mean_absolute_difference_in_changes_between_members_as_percent_of_their_mean_size": null}}}, {"quantity": "the guest's mean stiffness against being moved alone, as a change in per cent from that of the atom that it replaces", "methods_and_checks": ["Each value is from VASP's force constants in that method, our T-matrix for one defect, and phono3py's Boltzmann equation, with our own sum over the three lowest branches. HSE06 and PBEsol take part of their force constants from r²SCAN, so the three aren't independent. Scattering by free carriers is left out, and for dopants that give them the measured added resistivity is typically four times r²SCAN's. For other impurities r²SCAN's is typically off by a factor of 1.6, either way. Both missed our pass mark of 1.5."], "members": [{"member": "a charge of +2", "r²SCAN": 88.0, "HSE06": 97.0, "PBEsol": 85.0}, {"member": "a charge of 0", "r²SCAN": 24.0, "HSE06": 24.0, "PBEsol": 24.0}], "agreement": {"margin": 2.0, "all methods": {"on_each_member's_sign": {"agree": 2, "disagree": 0}, "on_each_pair's_order": {"agree": 1, "disagree": 0}}, "HSE06 against r²SCAN": {"on_each_member's_sign": {"agree": 2, "disagree": 0}, "on_each_pair's_order": {"agree": 1, "disagree": 0}, "mean_difference": 4.5, "mean_absolute_difference_as_percent_of_the_mean_size": 8.0, "mean_absolute_difference_in_changes_between_members_as_percent_of_their_mean_size": 14.1}, "PBEsol against r²SCAN": {"on_each_member's_sign": {"agree": 2, "disagree": 0}, "on_each_pair's_order": {"agree": 1, "disagree": 0}, "mean_difference": -1.5, "mean_absolute_difference_as_percent_of_the_mean_size": 2.7, "mean_absolute_difference_in_changes_between_members_as_percent_of_their_mean_size": 4.7}}}]}